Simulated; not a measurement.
{"formula": "Pd4CuIn", "space_group": "C2/m", "property": "Bader charges", "method": {"name": "r²SCAN, with Bader's analysis of the density", "program": "our DFT code", "known_error": "In our tests on over 100 crystals, our DFT code's and VASP's mean charges of an element differed by 0.01 e in the median, and by about 0.3 e at most, in perchlorates, where our DFT code's match a calculation with all the electrons."}, "notes": ["A Bader charge is not an oxidation state: in a salt it's usually smaller, and in an alloy it also counts how the atoms share the space.", "Our own script averages the atoms' charges, and gives any maximum of the density on a bond between two like atoms of a non-metal or metalloid to those atoms.", "Electrons between the atoms, as in an electride, count as an atom's unless the density has a maximum there."], "values": {"mean_charges_e": {"Pd": -0.26, "Cu": 0.22, "In": 0.81}, "mean_basin_volumes_Å3": {"Pd": 16.1, "Cu": 11.9, "In": 14.4}}, "structure": {"cell": {"a": 8.884, "b": 3.808, "c": 5.664, "beta": 108.48}, "sites": [["Pd", "4i", 0.3333, 0, 0.161], ["Pd", "4i", 0.3395, 0, 0.677], ["Cu", "2a", 0, 0, 0], ["In", "2c", 0, 0, 0.5]], "relaxed_in": "r²SCAN", "starting_structure": "a calculated one from the Alexandria database"}, "ground_state": {"method": "r²SCAN", "program": "our DFT code", "energy_above_hull_meV_per_atom": 54, "magnetic_order": "none"}, "run_times": {"this_property": ["Our DFT code, r²SCAN single point with Bader charges (6 atoms, 972 k-points): 38 s on 4 vCPUs (AMD EPYC)."]}}